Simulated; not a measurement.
{"formula": "CdGa2Se4", "space_group": "I-4", "property": "Bader charges", "method": {"name": "r²SCAN+rVV10, with Bader's analysis of the density", "program": "our DFT code", "known_error": "In our tests on over 100 crystals, our DFT code's and VASP's mean charges of an element differed by 0.01 e in the median, and by about 0.3 e at most, in perchlorates, where our DFT code's match a calculation with all the electrons."}, "notes": ["A Bader charge is not an oxidation state: in a salt it's usually smaller, and in an alloy it also counts how the atoms share the space.", "Our own script averages the atoms' charges, and gives any maximum of the density on a bond between two like atoms of a non-metal or metalloid to those atoms.", "The remaining notes are on the crystal's structure and ground state.", "The gap in r²SCAN+rVV10 is typically 20 to 30% too narrow, by our tests."], "caution": "The crystal's structure or ground state is in some doubt; see the notes after the results.", "structure": {"cell": {"a": 5.764, "c": 10.745}, "sites": [["Cd", "2a", 0, 0, 0], ["Ga", "2b", 0, 0, 0.5], ["Ga", "2c", 0, 0.5, 0.25], ["Se", "8g", 0.2399, 0.2251, 0.3611]], "relaxed_in": "r²SCAN+rVV10", "starting_structure": "a measured one from the Crystallography Open Database"}, "values": {"mean_charges_e": {"Cd": 0.8, "Ga": 1.07, "Se": -0.74}, "mean_basin_volumes_Å3": {"Cd": 21.4, "Ga": 14.6, "Se": 32.0}}, "ground_state": {"method": "r²SCAN+rVV10", "program": "our DFT code", "energy_above_hull_meV_per_atom": 0, "magnetic_order": "none"}, "notes_on_the_results": {"notes": ["The remaining notes are on the crystal's structure and ground state.", "Only estimates put some other structures of this formula higher, so one may still be lower. They rest partly on a stored DFT result in our DFT code's r²SCAN+D4, shifted by a fit to the scale of our DFT code's r²SCAN+rVV10, and partly on a structure that a learned potential relaxed, and DFT didn't."]}, "run_times": {"this_property": ["Our DFT code, r²SCAN+rVV10 single point with Bader charges (7 atoms, 245 k-points): 31 s on 4 vCPUs (AMD EPYC)."]}}